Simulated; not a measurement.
{"formula": "AgCuAl2Te4", "space_group": "I-4", "property": "band gap under pressure", "method": {"name": "r²SCAN+rVV10, from cells of slightly less and more volume with the shape and atoms relaxed, at 0 K", "program": "dft", "known_error": "In our tests of r²SCAN on nine mostly stiff crystals without moments, the gap's dE/d ln V was on average 1.0 eV from the measured one and its dE/dP 7 meV per GPa, though a soft crystal's error per GPa can be many times that."}, "notes": ["The slopes leave out spin–orbit coupling, which can change them.", "The remaining notes are on the crystal's structure and ground state.", "r²SCAN+rVV10 puts Cu's and Ag's filled d levels too high, so such a compound's gap is typically 0.6 to 1.1 eV too narrow, and can close.", "With spin–orbit coupling a gap in r²SCAN+rVV10 is usually too narrow, so it needn't be nearer the real one than the gap without."], "values": {"gap_slope_with_pressure_meV_per_GPa": 87.0, "gap_slope_with_log_volume_eV": -4.74, "least_direct_gap_slope_with_log_volume_eV": -4.74, "hydrostatic_bulk_modulus_GPa": 54.5}, "structure": {"cell": {"a": 6.161, "c": 12.047}, "sites": [["Ag", "2a", 0, 0, 0], ["Cu", "2c", 0, 0.5, 0.25], ["Al", "2b", 0, 0, 0.5], ["Al", "2d", 0, 0.5, 0.75], ["Te", "8g", 0.2372, 0.2445, 0.3693]], "relaxed_in": "r²SCAN+rVV10", "starting_structure": "a calculated one from the Open Quantum Materials Database"}, "ground_state": {"method": "r²SCAN+rVV10", "program": "dft", "energy_above_hull_meV_per_atom": 7, "band_gap_eV": 1.59, "band_gap_with_spin_orbit_eV": 1.45, "magnetic_order": "none"}, "notes_on_the_results": {"notes": ["With 2% less and more volume (steps of 0.02 in ln V), and the shape and atoms relaxed, the pressure changes by +1.14 and −1.04 GPa, which is a bulk modulus of 54.5 GPa. Each 1% of volume changes a by 0.34% and c by 0.32%.", "The r²SCAN+rVV10 gap changes by +95 meV when squeezed and by −94 meV when stretched, so dE/d ln V is −4.74 eV and dE/dP is 87.0 meV per GPa.", "The gap stays direct, so the least direct gap has nearly the same slope."]}, "run_times": {"this_property": ["r²SCAN+rVV10 relaxation in a fixed cell, 5 runs (8 atoms, 200 k-points): from 17 s (1 step) to 56 s (3 steps) on 16 vCPUs (AMD EPYC), summing to 2.8 min.", "r²SCAN+rVV10 single point with band energies, 3 runs (8 atoms, bands at 37 k-points): from 20 s (4×4×4 k-mesh) to 21 s (36 k-points) on 4 vCPUs (AMD EPYC), summing to 61 s.", "Together these used 48 vCPU-minutes."]}}